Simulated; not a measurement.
{"formula": "BaBiF6", "space_group": "P4_2/mcm", "property": "relaxed structure and formation energy", "method": {"name": "r²SCAN", "program": "dft", "known_error": "On oxides and halides in our tests, it missed measured formation enthalpies by 0.07 eV per atom and volumes by 1% on average. Its competing phases and elements may have used any of our builds. Put on one zero, their energies agreed within 0.13 meV per atom in nine of ten, but about one magnetic run in fifty ended in another state."}, "notes": ["A learned potential took the relaxation's first steps, and DFT finished it. No distortion of lower symmetry was looked for, except any that an order of spins or orbitals brings, so the crystal may be unstable against one.", "The values with spin–orbit coupling rest on a further run, with no atom moved and the spins started along c. All the others leave it out. In our tests on four compounds of Pb, formation energies lay 0.12 eV per atom below measured enthalpies on average without the coupling, and 0.03 below with it.", "Without spin–orbit coupling, which lowers free atoms of Tl, Pb, Bi and Po, the cohesive energy is too high.", "A label such as F1 counts that element's sites, in the structure's order.", "The formation energy is relative to bcc Ba, rhombohedral Bi and F₂ molecules.", "Its gap is called direct or indirect in the zone of the magnetic cell, which is twice as large as the crystal's primitive cell and folds its bands.", "r²SCAN can choose the wrong magnetic order, or give one to a crystal that really has none."], "caution": "Some of these results are doubtful; see the notes after them.", "values": {"formation_energy_eV_per_atom": -2.941, "energy_above_hull_meV_per_atom": 104, "cohesive_energy_eV_per_atom": 4.14, "band_gap_eV": 0.63, "gap_is_direct": true, "least_direct_gap_eV": 0.63, "density_g_per_cm3": 5.3, "volume_Å3_per_atom": 18.04, "magnetic_order": "antiferromagnetic", "kind_of_order_is_decided_in_this_method": true, "net_moment_μB_per_formula_unit": 0.0, "formation_energy_with_spin_orbit_eV_per_atom": -2.869, "band_gap_with_spin_orbit_eV": 0.63, "dimensions_of_bonding": 3, "is_polar": false, "nearest_neighbours_Å": {"Bi–F": 2.12, "Ba–F": 2.54}, "neighbours": {"Ba": "8 F (4 at 2.54 and 4 at 2.91 Å) [BaF₈ triangular dodecahedron]", "Bi": "6 F (4 at 2.12 and 2 at 2.18 Å) [BiF₆ octahedron, angles 85 to 95°]", "F1": "1 Bi at 2.18 Å and 2 Ba at 2.91 Å", "F2": "1 Bi at 2.12 Å and 1 Ba at 2.54 Å"}, "lowest_mixture_of_other_formulas": [{"formula": "BaBiF7", "space_group": "Pa-3", "share_of_atoms": 0.562, "formation_energy_eV_per_atom": -2.825, "structure_is_by_analogy": true}, {"formula": "Ba4Bi3F17", "space_group": "P1", "share_of_atoms": 0.375, "formation_energy_eV_per_atom": -3.446, "structure_is_from": "the Materials Project"}, {"formula": "BiF3", "space_group": "Pnma", "share_of_atoms": 0.062, "formation_energy_eV_per_atom": -2.612, "structure_is_from": "the Materials Project"}], "energy_above_that_mixture_meV_per_atom": 104}, "structure": {"cell": {"a": 5.584, "c": 9.257}, "sites": [["Ba", "2b", 0, 0, 0.25], ["Bi", "2c", 0.5, 0.5, 0], ["F", "4i", 0.2241, 0.2241, 0], ["F", "8o", 0.3021, 0.3021, 0.3449]], "relaxed_in": "r²SCAN", "before_relaxation": {"source": "a calculated one from the Open Quantum Materials Database", "space_group": "P4_2/mcm", "cell": {"a": 5.433, "c": 9.196}, "sites": [["Ba", "2b", 0, 0, 0.25], ["Bi", "2c", 0.5, 0.5, 0], ["F", "4i", 0.2151, 0.2151, 0], ["F", "8o", 0.3018, 0.3018, 0.3406]]}}, "notes_on_the_results": {"notes": ["The hull is built from a list of measured and predicted phases of these elements, in the same method. Most of those were relaxed by a learned potential and then loosely by DFT, which in a few left the potential's cell as it was. Unlike the crystal, the competing phases and elements weren't searched for opposed orders of spins that no one atom holds, which could lower some of them.", "Through its 8 F, Ba shares edges with 2 Ba, and corners with 8 Bi. Through its 6 F, Bi shares corners with 8 Ba.", "Learned potentials relaxed some other structures of this formula and put them higher, and DFT didn't calculate them, so one may still be lower. The nearest is in space group R-3, and is estimated to lie about 40 meV per atom higher.", "The relaxed crystal is itself among the listed phases, one from OQMD.", "Each spin is spread over several atoms or lies between them. The spin density's absolute value adds up to 1.06 μB per formula unit, and the moments within atomic spheres, without their signs, to 0.82. The state that counts as parallel spins has a net moment of 1.00 μB per formula unit.", "Spin–orbit coupling changes the gap by at most a third, and on average narrows the direct gaps by under a third of the least one, so the bands are taken not to be inverted by it. Its band edges weren't searched for again with spin–orbit coupling, so its gap with that may be too wide.", "Where a spin is spread over several atoms, as here, the gap in r²SCAN was typically about half of HSE06's in our tests.", "By the formula's charges, its Bi has a partly filled s shell, so in the real crystal those ions may split into two valences, and have no moments. In our tests the lowest forms of BaBiO₃, SrBiO₃ and BiO₂ had two Bi sites and no moments.", "In a separate calculation of its elastic constants at 0 K, a strain lowered the structure's energy, so it came out mechanically unstable. These values are for it undistorted. That separate calculation had parallel spins, on the nearly identical structure to which they relax."]}, "run_times": {"relaxation_and_ground_state": ["The learned potential PET-MAD, first guess at the structure, which DFT may not use (16 atoms): 9 s on 4 vCPUs (AMD EPYC).", "r²SCAN single point, 28 runs: from 7 s (16 atoms, 18 k-points, spin-polarised, light settings) to 5.9 min (32 atoms, 64 k-points, spin-polarised) on 4 vCPUs, summing to 34 min.", "r²SCAN relaxation, 2 runs (16 atoms): 10 s (64 k-points, spin-polarised, 5 steps) and 13 s (128 k-points, 2 steps) on 16 vCPUs (AMD EPYC).", "r²SCAN relaxation (16 atoms, 64 k-points, 5 steps): 16 s on 4 vCPUs (AMD EPYC).", "r²SCAN single point, 2 runs (16 atoms, spin-polarised, light settings): 15 s (64 k-points) and 17 s (75 k-points) on 4 vCPUs (AMD EPYC).", "r²SCAN single point, 4 runs (32 atoms, 32 k-points, spin-polarised, light settings): 9 to 16 s each on 16 vCPUs (AMD EPYC), summing to 47 s.", "r²SCAN single point with band energies (32 atoms, 64 k-points, bands at 69 k-points, spin-polarised): 88 s on 16 vCPUs (Intel Xeon).", "r²SCAN single point with band energies, 2 runs (32 atoms, bands at 12 k-points, spin-polarised): 1.7 min (24 k-points) and 2.2 min (64 k-points) on 4 vCPUs (Intel Xeon).", "r²SCAN+SOC single point with band energies (32 atoms, 24 k-points, bands at 12 k-points): 41 min on 4 vCPUs (Intel Xeon).", "Together these used 6.0 vCPU-hours."]}}